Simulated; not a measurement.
{"formula": "CrRuAs", "space_group": "Pnma", "property": "orbital make-up of the electronic states", "method": {"name": "r²SCAN, with Löwdin's projections of the states", "program": "our DFT code", "known_error": "In our tests on 61 crystals, our DFT code and VASP agreed within 0.05 eV on a centre and 1 point on a share nine times in ten, but another choice of orbitals often changes a share by 10 to 60% of itself, and typically moves a centre by 0.1 eV, or by 0.3 for an early metal's d and 0.7 for a metal's p."}, "notes": ["Our DFT code projects the states on free atoms' orbitals, made orthogonal by Löwdin's method, and our own script averages over energy, so counts and shares are approximate.", "A shell's centre is the mean energy of the middle 80% of its filled states, over all its element's atoms, and its marks are the means around their 10% and 90% points. Its count includes its share of the bonds, so a formally empty shell has one too.", "Energies are from the Fermi level, and states are counted down to −12 eV, or −17 for Cr 3d, As 4s and As 4p. A shell may have gaps between its marks, so its centre is a mean and needn't be a level. Weight in a distant band can pull a mark far out, and the centre too.", "Densities of states are of both spins, and are converged to about 5%, except beside narrow peaks and in dips. Those at the Fermi level are averaged over about 0.1 eV, so beside a steep edge they take in its tail.", "The rest of the states lies in shells that aren't named, such as most elements' outer s, or in no orbital, as between the atoms. Most metals' empty p shells aren't projected on, so their neighbours' counts and shares take in part of that weight.", "The remaining notes are on the crystal's structure and ground state.", "r²SCAN can give a metal moments that are too large, or that the real one lacks, and can choose the wrong order.", "r²SCAN's large moments on Cr made several metals' volumes over 5% too large in our tests."], "caution": "The crystal's structure or ground state is in some doubt; see the notes after the results.", "structure": {"cell": {"a": 6.324, "b": 3.93, "c": 7.167}, "sites": [["Cr", "4c", 0.0271, 0.25, 0.1822], ["Ru", "4c", 0.1466, 0.25, 0.5625], ["As", "4c", 0.266, 0.25, 0.8796]], "relaxed_in": "r²SCAN", "starting_structure": "a calculated one from the Open Quantum Materials Database"}, "values": {"filled_shells": {"Cr 3d": {"electrons_per_atom": 5.0, "centre_eV": -2.16, "lower_mark_eV": -4.8, "upper_mark_eV": -0.9}, "Ru 4d": {"electrons_per_atom": 7.4, "centre_eV": -2.87, "lower_mark_eV": -5.7, "upper_mark_eV": -1.0}, "As 4s": {"electrons_per_atom": 1.5, "centre_eV": -12.66, "lower_mark_eV": -13.3, "upper_mark_eV": -8.4}, "As 4p": {"electrons_per_atom": 3.6, "centre_eV": -5.11, "lower_mark_eV": -6.8, "upper_mark_eV": -2.0}}, "states_at_the_fermi_level_per_eV_per_atom": 0.033, "mean_states_per_eV_per_atom_in_ranges_from_the_fermi_level": {"−1.5 to 0 eV": 0.81, "−0.3 to 0 eV": 0.038, "0 to 0.3 eV": 0.29, "0 to 1.5 eV": 0.6}, "shares_at_the_fermi_level_percent": {"Ru 4d": 45, "Cr 3d": 36, "As 4p": 11, "As 4s": 3, "the rest": 5}, "states_at_the_fermi_level_per_eV_per_atom_of_its_element": {"Cr 3d": 0.035, "Ru 4d": 0.044, "As 4s": 0.003, "As 4p": 0.011}}, "ground_state": {"method": "r²SCAN", "program": "our DFT code", "energy_above_hull_meV_per_atom": 0, "magnetic_order": "antiferromagnetic"}, "notes_on_the_results": {"notes": ["Within 1.5 eV of the Fermi level the density of states, per eV and atom and averaged over about 0.1 eV, is highest (1.53) at the lower end of that range. Within 1.5 eV of the Fermi level it is lowest (0.025) at −0.10 eV.", "The remaining notes are on the crystal's structure and ground state.", "The ground state's bands, in r²SCAN, touch or overlap only slightly, and that functional can close a real gap."]}, "run_times": {"this_property": ["Our DFT code, r²SCAN single point with density of states (12 atoms, 270 k-points, 1,683-point k-mesh for the density of states, spin-polarised): 1.8 min on 16 vCPUs (AMD EPYC)."]}}